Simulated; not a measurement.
{"material": "amorphous Ta₂O₅", "defect": "Fe in place of Ta", "method": "These results are calculated by density functional theory, in the hybrid HSE06 unless a key names another functional. The film is modelled by 6 periodic cells, with no surface, which were chosen from 8 for a low energy and a wide gap. First the learned potential PET-MAD-S 1.6 quenched them from the melt at about 70 K/ps, with springs to keep hot anions from pairing. r²SCAN then aged each by keeping whichever of over 100 local disturbances lowered it, and r²SCAN+rVV10 relaxed it to zero stress. Plain r²SCAN then relaxed its atoms once more. Each site is a random Ta atom of a cell. The film only relaxes about the defect, and isn't melted or annealed with it, so an impurity that was there during growth may be bonded otherwise. Our plane-wave PAW DFT code relaxed each charge at fixed volume and spin, first in r²SCAN (500 eV) from distorted starts and from the neighbouring charges' structures, and then in HSE06 (450 eV) from the best of those, at Γ. Spin–orbit coupling and zero-point motion are left out. Charged cells have Kumagai and Oba's correction, and vertical levels that of Gake et al., both in our own code, with the film's dielectric constants from perturbation theory in r²SCAN, at Γ in one to three of its cells.", "known_error": "In our tests, mostly on vacancies, H and main-group guests in oxides and nitrides, a site's thermodynamic level in HSE06 moved by 0.05 eV in VASP at the same structures (root mean square), by 0.2 in a cell four times as large, and by 0.2 with 60% more starts, which moved a mean of six sites by 0.1. Most hardly moved, and a few by 1 eV or more. Those starts moved HSE06's vertical levels by 0.4 eV, and formation energies in both HSE06 and r²SCAN by 0.2, apart from two sites in Si₃N₄. Where we compared them, HSE06's gaps of such cells lay from about 1.5 eV under measured ones (SiO₂ and AlN) to about 1 over (Nb₂O₅), so whether a level near an edge is in a real film's gap isn't settled.", "check_against_measurements": "In HSE06, eleven vertical levels in amorphous oxides were 0.9 eV from measured absorption, photoemission and detrapping energies (root mean square), which misses our bar of 0.6, though an absorption also has the attraction that these leave out. The error in a change was 1.2 eV, against 2.1 for predicting none. HSE06's thermodynamic levels in two silicate glasses failed against redox potentials in melts: under 80% of pairs were in order, and changes were worse than predicting none. A melt compensates each charge and these cells don't, and the errors follow the defect's charge, by about 1 eV for each unit.", "warnings": [], "definitions": "A level is the Fermi level at which two relaxed charges are equal in energy, whatever barrier lies between them. A vertical level keeps the atoms of its first charge, and has no attraction between electron and hole. Each method's edges are its own highest filled and lowest empty levels of the same cell with nothing added. They can be tail states, and they and the film's own traps can lie on the miscoordinated atoms that a fast quench leaves. U is the level at which a charge gains an electron less that at which it loses one. It is given only at sites where every carrier is on or beside the defect, and the spin on the Fe changes in both steps with no bond between anions made or broken, so its mean needn't be the difference of the mean levels. A carrier counts as spread if under about half of it lies in a sphere of 15 atoms' volume. So small a cell can't hold a shallow, hydrogen-like state. A state with no unpaired electron is spin-restricted. Each method has its own state of each charge, which is the lowest that it found, except that one with a spread carrier has to be 0.7 eV lower to count, and one with a carrier trapped elsewhere 0.5 eV. Charges that weren't tried can be lower, as the film itself can trap further carriers. A bond is any contact within 0.45 Å of the covalent radii's sum that no third atom bridges at over 80°. Formation energies have the Fermi level at the method's own valence edge, and exchange atoms with bcc Fe and bcc Ta. They leave out what the glass itself gained, where undoing the defect shows a gain. If the Fe held all the change, its formal valence would be the charge plus 5.", "charges_tried": ["0", "−1", "−2", "−3", "−4"], "sites": 6, "levels": [{"charges": "0/−1", "above_valence_edge_in_hse06_ev": {"mean": 1.35, "standard_deviation": 0.29, "sites": 6}, "below_conduction_edge_in_hse06_ev": {"mean": 3.53, "standard_deviation": 0.27, "sites": 6}, "above_valence_edge_by_site_in_hse06_ev": [1.37, 1.03, 1.01, 1.38, 1.73, 1.59], "above_valence_edge_where_all_carriers_are_on_or_beside_the_defect_in_hse06_ev": {"mean": 1.42, "standard_deviation": 0.27, "sites": 5}, "above_valence_edge_in_r2scan_ev": {"mean": 0.81, "standard_deviation": 0.53, "sites": 6}, "notes_on_hse06": ["At 1 of the 6 sites a carrier lies mainly on the film's atoms beyond the defect's first neighbours at charge 0, in a trap that the film has anyway or that the defect made.", "At 1 of the 6 sites the spin changes on the atoms beside the Fe, and hardly on the Fe itself."]}, {"charges": "−1/−2", "above_valence_edge_in_hse06_ev": {"mean": 1.55, "standard_deviation": 0.35, "sites": 6}, "below_conduction_edge_in_hse06_ev": {"mean": 3.34, "standard_deviation": 0.33, "sites": 6}, "above_valence_edge_by_site_in_hse06_ev": [1.69, 0.95, 1.37, 1.62, 1.72, 1.94], "above_valence_edge_in_r2scan_ev": {"mean": 1.42, "standard_deviation": 0.32, "sites": 6}}, {"charges": "−2/−3", "above_valence_edge_in_hse06_ev": {"mean": 3.81, "standard_deviation": 0.53, "sites": 6}, "below_conduction_edge_in_hse06_ev": {"mean": 1.07, "standard_deviation": 0.5, "sites": 6}, "above_valence_edge_by_site_in_hse06_ev": [3.55, 3.04, 3.89, 4.14, 3.68, 4.58], "above_valence_edge_in_r2scan_ev": {"mean": 3.27, "standard_deviation": 0.47, "sites": 6}}, {"charges": "−3/−4", "above_valence_edge_in_hse06_ev": {"mean": 4.82, "standard_deviation": 0.2, "sites": 6}, "below_conduction_edge_in_hse06_ev": {"mean": 0.06, "standard_deviation": 0.17, "sites": 6}, "above_valence_edge_by_site_in_hse06_ev": [4.59, 4.63, 4.97, 5.13, 4.81, 4.8], "above_valence_edge_in_r2scan_ev": {"mean": 3.97, "standard_deviation": 0.2, "sites": 5}, "notes_on_hse06": ["At all 6 sites a carrier lies mainly on the film's atoms beyond the defect's first neighbours at charge −4, in a trap that the film has anyway or that the defect made.", "At 2 of the 6 sites it lies above the conduction edge, so charge −4 is at best metastable."]}, {"charges": "0/−2", "above_valence_edge_in_hse06_ev": {"mean": 1.45, "standard_deviation": 0.3, "sites": 6}, "below_conduction_edge_in_hse06_ev": {"mean": 3.44, "standard_deviation": 0.29, "sites": 6}, "above_valence_edge_by_site_in_hse06_ev": [1.53, 0.99, 1.19, 1.5, 1.73, 1.76], "above_valence_edge_where_all_carriers_are_on_or_beside_the_defect_in_hse06_ev": {"mean": 1.54, "standard_deviation": 0.23, "sites": 5}, "above_valence_edge_in_r2scan_ev": {"mean": 1.11, "standard_deviation": 0.41, "sites": 6}, "notes_on_hse06": ["At 1 of the 6 sites a carrier lies mainly on the film's atoms beyond the defect's first neighbours at charge 0, in a trap that the film has anyway or that the defect made."]}], "vertical_levels": [{"from_charge": "0", "to_charge": "−1", "above_valence_edge_in_hse06_ev": {"mean": 3.09, "standard_deviation": 0.75, "sites": 5}, "below_conduction_edge_in_hse06_ev": {"mean": 1.8, "standard_deviation": 0.74, "sites": 5}, "above_valence_edge_by_site_in_hse06_ev": [2.86, null, 2.44, 2.93, 4.38, 2.83], "notes_on_hse06": ["At 1 of the 6 sites there is no value, as a carrier lay away from the defect, the orbital nearest the gap wasn't the defect's, the changed state wasn't found on it, or a calculation failed. The mean leaves such sites out."]}, {"from_charge": "−1", "to_charge": "0", "above_valence_edge_in_hse06_ev": {"mean": 0.34, "standard_deviation": 0.17, "sites": 3}, "below_conduction_edge_in_hse06_ev": {"mean": 4.59, "standard_deviation": 0.25, "sites": 3}, "above_valence_edge_by_site_in_hse06_ev": [0.27, null, null, 0.21, null, 0.53], "notes_on_hse06": ["At 3 of the 6 sites there is no value, as a carrier lay away from the defect, the orbital nearest the gap wasn't the defect's, the changed state wasn't found on it, or a calculation failed. The mean leaves such sites out."]}, {"from_charge": "−1", "to_charge": "−2", "above_valence_edge_in_hse06_ev": {"mean": 3.16, "standard_deviation": 0.44, "sites": 6}, "below_conduction_edge_in_hse06_ev": {"mean": 1.72, "standard_deviation": 0.43, "sites": 6}, "above_valence_edge_by_site_in_hse06_ev": [3.33, 2.4, 3.09, 3.25, 3.18, 3.73]}, {"from_charge": "−2", "to_charge": "−1", "above_valence_edge_in_hse06_ev": {"mean": 0.48, "standard_deviation": 0.2, "sites": 5}, "below_conduction_edge_in_hse06_ev": {"mean": 4.41, "standard_deviation": 0.21, "sites": 5}, "above_valence_edge_by_site_in_hse06_ev": [0.42, null, 0.24, 0.42, 0.54, 0.79], "notes_on_hse06": ["At 1 of the 6 sites there is no value, as a carrier lay away from the defect, the orbital nearest the gap wasn't the defect's, the changed state wasn't found on it, or a calculation failed. The mean leaves such sites out."]}, {"from_charge": "−2", "to_charge": "−3", "above_valence_edge_in_hse06_ev": {"mean": 4.77, "standard_deviation": 0.44, "sites": 5}, "below_conduction_edge_in_hse06_ev": {"mean": 0.12, "standard_deviation": 0.4, "sites": 5}, "above_valence_edge_by_site_in_hse06_ev": [5.02, 4.07, 4.8, 5.25, 4.71, null], "notes_on_hse06": ["At 3 of the 6 sites it lies within the conduction band.", "At 1 of the 6 sites there is no value, as a carrier lay away from the defect, the orbital nearest the gap wasn't the defect's, the changed state wasn't found on it, or a calculation failed. The mean leaves such sites out."]}, {"from_charge": "−3", "to_charge": "−2", "above_valence_edge_in_hse06_ev": {"mean": 2.74, "standard_deviation": 0.46, "sites": 6}, "below_conduction_edge_in_hse06_ev": {"mean": 2.15, "standard_deviation": 0.44, "sites": 6}, "above_valence_edge_by_site_in_hse06_ev": [2.45, 2.06, 2.92, 2.96, 2.65, 3.37]}], "u_by_charge_in_hse06_ev": {"−1": {"mean": 0.3, "standard_deviation": 0.06, "sites": 3}, "−2": {"mean": 2.27, "standard_deviation": 0.33, "sites": 6}}, "states_in_hse06": [{"charge": "0", "sites_by_where_its_carriers_lie": {"on or beside the defect": 5, "some trapped elsewhere in the film": 1}, "sites_where_it_is_the_lowest_of_the_charges_tried_somewhere_in_the_gap": 6, "sites_by_unpaired_electrons": {"3": 4, "5": 2}, "sites_by_element_with_most_spin": {"Fe": 6}, "sites_with_a_new_bond_between_anions": {"O–O": 1}, "the_guests_spin_and_bonds_are_of": "the 5 of these sites with no carrier elsewhere", "spin_on_the_added_Fe_where_the_state_has_unpaired_electrons": {"mean": 3.03, "standard_deviation": 0.75, "sites": 5}, "bonds_of_the_added_Fe": {"O": {"mean_number": 5.2, "mean_length_angstrom": 1.84}}, "formation_energy_in_r2scan_ev": {"mean": 7.55, "standard_deviation": 0.41, "sites": 6}}, {"charge": "−1", "sites_by_where_its_carriers_lie": {"on or beside the defect": 6}, "sites_where_it_is_the_lowest_of_the_charges_tried_somewhere_in_the_gap": 4, "sites_by_unpaired_electrons": {"4": 6}, "sites_by_element_with_most_spin": {"Fe": 6}, "spin_on_the_added_Fe_where_the_state_has_unpaired_electrons": {"mean": 3.46, "standard_deviation": 0.07, "sites": 6}, "bonds_of_the_added_Fe": {"O": {"mean_number": 5.2, "mean_length_angstrom": 1.89}}, "formation_energy_in_r2scan_ev": {"mean": 8.36, "standard_deviation": 0.32, "sites": 6}}, {"charge": "−2", "sites_by_where_its_carriers_lie": {"on or beside the defect": 6}, "sites_where_it_is_the_lowest_of_the_charges_tried_somewhere_in_the_gap": 6, "sites_by_unpaired_electrons": {"5": 6}, "sites_by_element_with_most_spin": {"Fe": 6}, "spin_on_the_added_Fe_where_the_state_has_unpaired_electrons": {"mean": 4.24, "standard_deviation": 0.03, "sites": 6}, "bonds_of_the_added_Fe": {"O": {"mean_number": 5.0, "mean_length_angstrom": 1.97}}, "formation_energy_in_r2scan_ev": {"mean": 9.78, "standard_deviation": 0.59, "sites": 6}}, {"charge": "−3", "sites_by_where_its_carriers_lie": {"on or beside the defect": 6}, "sites_where_it_is_the_lowest_of_the_charges_tried_somewhere_in_the_gap": 6, "sites_by_unpaired_electrons": {"4": 6}, "sites_by_element_with_most_spin": {"Fe": 6}, "spin_on_the_added_Fe_where_the_state_has_unpaired_electrons": {"mean": 3.68, "standard_deviation": 0.02, "sites": 6}, "bonds_of_the_added_Fe": {"O": {"mean_number": 5.0, "mean_length_angstrom": 2.08}}, "formation_energy_in_r2scan_ev": {"mean": 13.05, "standard_deviation": 1.0, "sites": 6}}, {"charge": "−4", "sites_by_where_its_carriers_lie": {"some trapped elsewhere in the film": 6}, "sites_where_it_is_the_lowest_of_the_charges_tried_somewhere_in_the_gap": 4, "sites_by_unpaired_electrons": {"3": 4, "5": 2}, "sites_by_element_with_most_spin": {"Fe": 6}, "spin_on_the_added_Fe_where_the_state_has_unpaired_electrons": {"mean": 3.68, "standard_deviation": 0.02, "sites": 6}, "bonds_of_the_added_Fe": {"O": {"mean_number": 5.2, "mean_length_angstrom": 2.08}}, "formation_energy_in_r2scan_ev": {"mean": 16.98, "standard_deviation": 1.09, "sites": 5}}], "film": {"cells": 6, "atoms_in_a_cell": {"O": 75, "Ta": 30}, "atoms_of_all_its_cells_by_number_of_bonds_in_r2scan": {"O": {"2": 305, "3": 144, "4": 1}, "Ta": {"4": 2, "5": 50, "6": 109, "7": 18, "8": 1}}, "density_in_r2scan_rvv10_g_per_cm3": 7.66, "static_dielectric_constant_in_r2scan": 22.49, "electronic_dielectric_constant_in_r2scan": 4.44, "gap_in_hse06_ev": 4.88, "gap_in_r2scan_ev": 3.78, "cells_found_to_trap_one_hole_stably_with_nothing_added_in_hse06": "6 of 6", "level_of_that_hole_above_valence_edge_in_hse06_ev": {"mean": 1.01, "standard_deviation": 0.08, "sites": 6}, "cells_found_to_trap_one_electron_stably_with_nothing_added_in_hse06": "6 of 6", "level_of_that_electron_above_valence_edge_in_hse06_ev": {"mean": 4.6, "standard_deviation": 0.14, "sites": 6}}, "run_times": ["a batch of r²SCAN relaxations in our DFT code, 125 runs (105 atoms): 13 to 893 s each on 16 vCPUs (AMD EPYC, Intel Xeon).", "a batch of HSE06 relaxations in our DFT code, 48 runs (105 atoms): 42 to 2,055 s each on 16 vCPUs (AMD EPYC, Intel Xeon).", "a batch of HSE06 single points in our DFT code, 6 runs (105 atoms): 268 to 603 s each on 16 vCPUs (AMD EPYC)."]}